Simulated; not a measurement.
{"formula": "ScRu4ZnGa2", "space_group": "P4/mmm", "property": "optical response and colour of a metal", "method": {"name": "r²SCAN", "program": "dft", "known_error": "In our tests on 21 metals, its reflectance near 633 nm missed the measured one by 4 percentage points in the median, but by 19 to 28 in copper, TiN and AuAl₂, and in an earlier test by 38 in VN."}, "notes": ["The spectrum is that of independent particles, without local fields or spin–orbit coupling. The free electrons' damping isn't calculated, but taken as 0.1 eV. The transitions between bands are smeared by 0.1 eV, and their lifetimes, which would smooth peaks and dips, are left out.", "A reflectance is a flat surface's at normal incidence, and the colour is that of its mirror reflection in daylight. They and ε are means over polarisations. The film is free-standing and has that mean ε, and the sunlight is AM1.5G. The sphere is far smaller than the wavelength, and a value for a range is a mean over photon energy. The dip is the lowest clear local minimum from 390 to 750 nm, and its place is only rough.", "These are the figures of the magnetic order that is given, and can change much with that order. The plasma energy and colour can be far off if the moments are false.", "The lowest plasmon is taken as the first energy at which ε₁ rises through zero with an ε₂ under 2, or under 5 if that zero is sharp. The strongest peak of energy loss can lie far higher. Over 8 eV ε₁ often grazes zero, so the plasmon can be many eV wide, and another zero could have counted. Its energy hasn't been tested against measurement."], "caution": "The crystal's structure or ground state is in some doubt; see the notes after the results.", "values": {"unscreened_plasma_energy_of_free_electrons_eV": 5.07, "least_unscreened_plasma_energy_over_polarisations_eV": 4.69, "polarisation_of_plasmon_and_onset": "across c", "lowest_plasmon_eV": 19.03, "interband_onset_eV": null, "reflectance_percent": {"450 nm": 48, "550 nm": 39, "633 nm": 45, "650 nm": 47}, "permittivity_at_633_nm": {"ε1": -0.57, "ε2": 11}, "dip_in_reflectance": {"wavelength_nm": 560, "reflectance_percent": 38}, "interband_ε2": {"0.5 eV": 80, "0.75 eV": 48, "1 eV": 29, "1.25 eV": 19, "1.5 eV": 14, "2 eV": 10, "3 eV": 14, "5 eV": 8.6}, "plasmonic_quality_−ε1/ε2_at_633_nm": 0.05, "colour_CIELAB": {"L*": 70, "a*": 6, "b*": -7, "C*": 9}, "sunlight_absorbed_by_an_opaque_piece_percent": 41, "daylight_through_a_10_nm_film_percent": 37, "width_of_hyperbolic_range_eV": 0.0, "absorption_of_a_small_sphere_in_water_um2_per_um3": {"400 to 700 nm": 16, "700 to 1350 nm": 6.9}, "mean_interband_ε2_from_800_to_2500_nm": 34}, "structure": {"cell": {"a": 4.309, "c": 6.103}, "sites": [["Sc", "1a", 0, 0, 0], ["Ru", "4i", 0, 0.5, 0.2653], ["Zn", "1d", 0.5, 0.5, 0.5], ["Ga", "1b", 0, 0, 0.5], ["Ga", "1c", 0.5, 0.5, 0]], "relaxed_in": "r²SCAN", "starting_structure": "a calculated one from the Open Quantum Materials Database"}, "ground_state": {"method": "r²SCAN", "program": "dft", "energy_above_hull_meV_per_atom": 69, "magnetic_order": "ferromagnetic"}, "notes_on_the_results": {"notes": ["The free electrons' plasma energy is 5.07 eV (5.3 across c and 4.7 along c). The plasmon is given for light polarised across c, where the crystal conducts best. That polarisation's ε₁ first rises through zero at 1.90 eV, but with an ε₂ of 10 that is too damped to count as a plasmon. The lowest zero that is sharp, or has little loss, is the plasmon at 19.03 eV.", "Up to 8 eV, the mean ε₂ of the transitions between bands has a local peak of 17 at 2.7 eV. For light polarised across c, the ε₂ of the transitions between bands is already over 1 at 0.3 eV, the lowest energy that is looked at, so no onset is given. A clear window, in which it stays under 1 just above the plasmon, is looked for only where the plasmon lies under 5 eV.", "At 633 nm, by axis, ε is 1.0 + 10i across c and −3.7 + 12i along c. Depending on the polarisation, it reflects 41% across c and 52% along c, a contrast of 11 points.", "Between 0.5 and 5 eV, a small sphere of it in water absorbs with its most prominent peak at 2.02 eV, where its cross-section for each volume is 18 μm² per μm³ and ε is −2.3 + 10i for the polarisation that absorbs most. By 5 eV that cross-section has risen further, to 60. The sphere's plasmon needs ε₁ near −3.5 and a small ε₂.", "From 5.48 eV to 5.82 eV, ε₁ is negative for one polarisation and positive for another, and that is the widest of several such stretches. But to count as hyperbolic it has to be larger in size than ε₂ in both, and no such range is 0.05 eV wide. Within that stretch it comes nearest at 5.56 eV, where ε is −0.76 + 7.1i across c and 0.90 + 7.6i along c.", "The remaining notes are on the crystal's structure and ground state.", "DFT often gives a metal weak moments that the real one lacks, so this one's may not be real.", "The ground state leaves out spin–orbit coupling, which is strong on Ru, and can change or remove the moments, and with them the order and any gap."]}, "run_times": {"this_property": ["r²SCAN single point with independent-particle optics (8 atoms, 768 k-points, 384-point k-mesh for the optics, 120 bands, k·p interpolation between the k-points, spin-polarised): 2.2 min on 4 vCPUs (Intel Xeon)."]}}